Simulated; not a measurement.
{"formula": "NaY3SiS7", "space_group": "P6_3", "property": "surface energy and band edges", "of": {"face": "(2 0 -2 1)", "terminations": ["half a plane of S, with S at 0.33 Å beneath it as cut", "half a plane of S, with Na at 0.18 Å beneath it as cut"]}, "method": {"name": "r²SCAN on a slab", "program": "dft"}, "notes": ["The cut leaves half of one plane on each side, and a face that ends in a whole plane can have very different values.", "The cut breaks 14.0 Y–S (2.78 to 3.21 Å), 3.5 Na–S (2.68 to 2.70 Å) and 0.7 Si–S (2.14 Å) bonds per nm², for the two new faces together.", "The slab's two sides differ, so its energy and stress are their means, and any pair of numbers is in the order of the terminations.", "The slab is bare and stoichiometric. A learned potential (PET-OMat) chose its cut.", "The remaining notes are on the crystal's structure and ground state.", "The gap in r²SCAN is typically 20 to 30% too narrow, by our tests."], "caution": "Some of these results are doubtful; see the notes after them.", "values": {"mean_surface_energy_J_per_m2": null, "ionisation_energy_eV": null, "electron_affinity_eV": null}, "structure": {"cell": {"a": 9.945, "c": 5.742}, "sites": [["Na", "2a", 0, 0, 0], ["Y", "6c", 0.1315, 0.3623, 0.2849], ["Si", "2b", "1/3", "2/3", 0.8727], ["S", "2b", "1/3", "2/3", 0.5055], ["S", "6c", 0.0971, 0.2612, 0.7472], ["S", "6c", 0.1087, 0.5853, 0.0223]], "relaxed_in": "r²SCAN", "starting_structure": "a measured one from the Crystallography Open Database", "slab": {"atoms": 120, "thickness_A": 17.2, "surface_cell": {"a": 9.94, "b": 15.19, "gamma": 70.9}}}, "ground_state": {"method": "r²SCAN", "program": "dft", "energy_above_hull_meV_per_atom": 60, "magnetic_order": "none"}, "notes_on_the_results": {"notes": ["As cut, the slab has an electric field inside, from a polar cut or from charge that passes between its sides, and it wasn't relaxed. Another termination of this face needn't have one. Such a field tilts a slab's levels, and makes its energy depend on its thickness. So its figures are unreliable, and none is given as a value."], "on_the_method": {"known_error": "None applies, since it gives no value."}}, "run_times": {"this_property": ["The learned potential PET-OMat, first guess at the structure, which DFT may not use (24 atoms): 7 s on 4 vCPUs (Intel Xeon).", "The learned potential PET-OMat, screening and relaxations of candidate slabs, 5 runs (at most 128 atoms): from 55 s (1 face) to 8.6 min (13 faces) on 16 vCPUs (AMD EPYC), summing to 14 min.", "r²SCAN relaxation in a fixed cell, 4 runs (cell with vacuum): from 36 s (48 atoms, 6 k-points, 6 steps) to 89 s (120 atoms, 3 k-points, 6 steps) on 16 vCPUs (Intel Xeon), summing to 4.0 min.", "r²SCAN single point, 14 runs: from 21 s (72 atoms, 3 k-points, cell with vacuum) to 13 min (120 atoms, 24 k-points, cell with vacuum) on 16 vCPUs (Intel Xeon), summing to 33 min.", "r²SCAN single point, 5 runs (24 atoms): from 30 s (36 k-points) to 84 s (42 k-points) on 4 vCPUs (Intel Xeon), summing to 4.3 min.", "r²SCAN single point with band energies, 2 runs (bands at 18 k-points, cell with vacuum): 89 s (72 atoms, 12 k-points) and 6.4 min (120 atoms, 8 k-points) on 16 vCPUs (Intel Xeon).", "r²SCAN single point with band energies (24 atoms, 36 k-points, bands at 1 k-point): 34 s on 4 vCPUs (Intel Xeon).", "HSE06 single point with band energies (24 atoms, 36 k-points, bands at 3 k-points): 1.7 min on 16 vCPUs (Intel Xeon).", "HSE06 single point, 2 runs (cell with vacuum): 2.1 min (48 atoms, 6 k-points) and 4.0 min (72 atoms, 3 k-points) on 16 vCPUs (Intel Xeon).", "Together these used 18 vCPU-hours.", "These runs were for 6 cuts of its faces together."]}}